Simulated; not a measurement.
{"formula": "La2MgZn3In4", "space_group": "P-4m2", "property": "orbital make-up of the electronic states", "method": {"name": "r²SCAN, with Löwdin's projections of the states", "program": "our DFT code", "known_error": "In our tests on 61 crystals, our DFT code and VASP agreed within 0.05 eV on a centre and 1 point on a share nine times in ten, but another choice of orbitals often changes a share by 10 to 60% of itself, and typically moves a centre by 0.1 eV, or by 0.3 for an early metal's d and 0.7 for a metal's p."}, "notes": ["Our DFT code projects the states on free atoms' orbitals, made orthogonal by Löwdin's method, and our own script averages over energy, so counts and shares are approximate.", "A shell's centre is the mean energy of the middle 80% of its filled states, over all its element's atoms, and its marks are the means around their 10% and 90% points. Its count includes its share of the bonds, so a formally empty shell has one too.", "In our tests against measurement (in arXiv:1505.05245 and arXiv:2007.11150), r²SCAN put the d states of Zn and Cd 1.6 to 3.2 eV too high.", "Energies are from the Fermi level, and states are counted down to −12 eV, or −17 for La 5d, Zn 3d, In 5s and In 5p. A shell may have gaps between its marks, so its centre is a mean and needn't be a level. Weight in a distant band can pull a mark far out, and the centre too.", "Densities of states are of both spins, and are converged to about 5%, except beside narrow peaks and in dips. Those at the Fermi level are averaged over about 0.1 eV, so beside a steep edge they take in its tail.", "The rest of the states lies in shells that aren't named, such as most elements' outer s, or in no orbital, as between the atoms. Most metals' empty p shells aren't projected on, so their neighbours' counts and shares take in part of that weight.", "The d shell of La is wide enough to take in part of the neighbours' states, so its weight in the filled states and at the Fermi level can be too high.", "The f shell of La is empty in the free atom, so its count is mixed in from other states, and its weight in the filled states and at the Fermi level depends much on the projection.", "These states are calculated without spin–orbit coupling, which would split In 5p."], "values": {"filled_shells": {"La 5d": {"electrons_per_atom": 2.3, "centre_eV": -1.88, "lower_mark_eV": -6.0, "upper_mark_eV": -0.3}, "La 4f": {"electrons_per_atom": 0.1, "centre_eV": -1.25, "lower_mark_eV": -4.1, "upper_mark_eV": -0.2}, "Zn 3d": {"electrons_per_atom": 9.9, "centre_eV": -7.49, "lower_mark_eV": -7.8, "upper_mark_eV": -7.2}, "In 5s": {"electrons_per_atom": 1.3, "centre_eV": -5.77, "lower_mark_eV": -8.3, "upper_mark_eV": -2.3}, "In 5p": {"electrons_per_atom": 2.8, "centre_eV": -2.36, "lower_mark_eV": -6.3, "upper_mark_eV": -0.6}}, "states_at_the_fermi_level_per_eV_per_atom": 0.3, "mean_states_per_eV_per_atom_in_ranges_from_the_fermi_level": {"−1.5 to 0 eV": 0.55, "−0.3 to 0 eV": 0.38, "0 to 0.3 eV": 0.23, "0 to 1.5 eV": 0.42}, "shares_at_the_fermi_level_percent": {"In 5p": 43, "La 5d": 38, "La 4f": 5, "In 5s": 3, "Zn 3d": 1, "the rest": 9}, "states_at_the_fermi_level_per_eV_per_atom_of_its_element": {"La 5d": 0.57, "La 4f": 0.08, "Zn 3d": 0.009, "In 5s": 0.025, "In 5p": 0.32}}, "structure": {"cell": {"a": 4.491, "c": 11.717}, "sites": [["La", "2g", 0, 0.5, 0.2567], ["Mg", "1a", 0, 0, 0], ["Zn", "1b", 0.5, 0.5, 0], ["Zn", "2g", 0, 0.5, 0.6377], ["In", "1c", 0.5, 0.5, 0.5], ["In", "1d", 0, 0, 0.5], ["In", "2g", 0, 0.5, 0.8582]], "relaxed_in": "r²SCAN", "starting_structure": "a calculated one from the Alexandria database"}, "ground_state": {"method": "r²SCAN", "program": "our DFT code", "energy_above_hull_meV_per_atom": 23, "magnetic_order": "none"}, "notes_on_the_results": {"notes": ["Within 1.5 eV of the Fermi level the density of states, per eV and atom and averaged over about 0.1 eV, is highest (0.98) at the upper end of that range. Within 1.5 eV of the Fermi level it is lowest (0.21) at +0.20 eV."]}, "run_times": {"this_property": ["Our DFT code, r²SCAN single point with density of states (10 atoms, 192 k-points, 1,350-point k-mesh for the density of states): 31 s on 16 vCPUs (AMD EPYC)."]}}